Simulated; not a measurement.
{"formula": "FeCoIr2", "space_group": "I4/mmm", "property": "magnetocrystalline anisotropy and orbital moments", "method": {"name": "r²SCAN with spin–orbit coupling, in the projected form, by second variation, summed by tetrahedra", "program": "dft", "known_error": "On 20 ferromagnetic metals in our tests, given their measured structures and orders, it had the measured easy direction for 16 and the anisotropy constant within a factor of two for 10, but another order can reverse its sign. r²SCAN has no unique form for spins that can tilt. On 60 random magnets with small cells, in the DFT code but with smearing, older PAW data and coarser k-meshes, the spin–orbit part in its multicollinear form, which we trust less, differed from the projected form's by a median of 21%, and had the other sign for 6. In the projected form, second variation came within 10% of self-consistent runs for 56 of the 58 of those that had both."}, "notes": ["With so heavy an element, second variation can be a third off a self-consistent result.", "The anisotropy is for 0 K, and includes the dipolar energy. We haven't tested the orbital moments against measurements.", "The remaining notes are on the crystal's structure and ground state.", "r²SCAN puts the magnetic metals Cr, Fe and Co too low in energy beside many of their compounds, so one that has been made can seem unstable, most of all where that element is among its competing phases.", "r²SCAN can give a metal moments that are too large, or that the real one lacks, and can choose the wrong order."], "values": {"anisotropy_constant_MJ_per_m3": 6.49, "anisotropy_energy_meV_per_magnetic_atom": 1.0, "easy_axis": "c", "hard_axis": "[1 −1 0]", "direction_is_clear_of_the_k_point_error": true, "orbital_moments_μB": {"spins along c": {"Fe": 0.071, "Co": 0.084}, "spins along [110]": {"Fe": 0.092, "Co": 0.086}}}, "structure": {"cell": {"a": 3.807, "c": 7.149}, "sites": [["Fe", "2a", 0, 0, 0], ["Co", "2b", 0, 0, 0.5], ["Ir", "4d", 0, 0.5, 0.25]], "relaxed_in": "r²SCAN", "starting_structure": "a calculated one from the Alexandria database"}, "ground_state": {"method": "r²SCAN", "program": "dft", "energy_above_hull_meV_per_atom": 69, "magnetic_order": "antiferromagnetic"}, "notes_on_the_results": {"notes": ["In the calculated order, spins are opposed in half of the Co–Fe pairs at 2.69 Å and in none at 3.57 Å. The real crystal's pattern can be another.", "Spin–orbit coupling is added to the collinear state by second variation. In r²SCAN the spin moments within atomic spheres are Fe ±3.13, Co ±1.89 μB. The magnetic atoms are taken to be those of Fe and Co.", "The easiest direction is c. Spins along [110] cost 1.05 meV per magnetic atom more, and along [1 −1 0], the hardest, 2.63. The barrier between the first two is K = 6.49 MJ/m³, to within about 0.93 from the k-points and how they are summed. The order has less symmetry than the crystal, and this is for the domain whose spins are reversed by the shortest step along [1 −1 1] and kept by that along [111].", "In meV per magnetic atom, the energy along [110] less that along c is made of +0.77 from spin–orbit coupling in second variation with smearing, +0.30 from removing the smearing and −0.02 from the dipolar fields between the atoms (without a sample's shape). Half the change in each element's spin–orbit energy is Fe −0.32, Co −0.40, Ir +1.58. That splits what two elements cause together equally between them, and would add up to the first part if second order were exact.", "Orbital moments are means over a site's atoms, projected on orthogonalised (Löwdin) atomic orbitals, in second variation, and positive where parallel to the atom's spin.", "The dipolar part is summed over the spin density of the run without spin–orbit coupling. It leaves out each atom's field on itself, taking an atom to be all the points that lie nearest to it.", "In its projected form, r²SCAN sees the spin density only along the direction that is being tested, so a tilt of the spins away from that direction has no exchange field.", "The finest k-mesh has 13,500 points. The directions' energies are summed on it by tetrahedra, which have no smearing but converge more slowly with the k-mesh. The density, the spin and orbital moments and the elements' shares have a Gaussian smearing of 0.1 eV. The PAW data and the cutoff, of 627 eV, are the defaults of the DFT code."]}, "run_times": {"this_property": ["r²SCAN single point (8 atoms, 500 k-points, spin-polarised): 50 s on 4 vCPUs (Intel Xeon).", "NumPy and SciPy, dipolar sum over the spin density: 6 s on 4 vCPUs (Intel Xeon).", "r²SCAN single point with force-theorem magnetic anisotropy, continued from the converged state, 2 runs (8 atoms, 500 k-points, spin-polarised): 6.5 min (4,000-point k-mesh for the non-self-consistent bands) and 13 min (13,500-point k-mesh for the non-self-consistent bands) on 4 vCPUs (Intel Xeon).", "Together these used 83 vCPU-minutes."]}}